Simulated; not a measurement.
{"material": "amorphous Ge₂₂Si₁₄Se₅₂Te₁₂", "family": "infrared chalcogenide glasses", "design": {"base": "Se", "second": "Si", "second_percent": 14, "third": "Te", "third_percent": 12, "fourth": "Ge", "fourth_percent": 22}, "nominal_atomic_percent": {"Ge": 22.0, "Se": 52.0, "Si": 14.0, "Te": 12.0}, "method": "One cell of this glass, which learned potentials quenched from the melt and DFT then relaxed. One cell's values scatter about the glass's. The melts were cooled under a load, which was chosen to bring six trial glasses near their measured densities. So fast a quench leaves more disorder than a real glass has, and the composition may really crystallise or unmix. VASP then calculated the cells in r²SCAN+rVV10 at one k-point, without spin. A cell counts as relaxed if no force is over 0.15 eV/Å. A learned potential proposes how the ions follow a strain or a field, and directions in which it slides are pinned. That can leave one cell's modulus a fifth too high. The moduli are Voigt's averages, an upper bound. Neighbours are counted within 0.4 Å of the sum of their covalent radii but not across four-membered rings, and their means are over the atoms. The mean bond length averages each kind of bond's median. The formation energy is from the elements' crystals and molecules, whose runs had their own cutoff and k-meshes, with no correction. The electrons' responses are plain r²SCAN's. The spectrum is of independent electrons on a finer mesh, with the empty bands raised by HSE06's shift. Tauc's line is fitted where α is 100,000 to 400,000 per cm. The index is at 1550 nm, from that spectrum alone. The index leaves out the defects' absorption, below the Tauc gap or under 0.25 eV in r²SCAN. A nearly gapless cell's index can be a fifth from the others'.", "check_against_measurements": {"summary": "Against measurements on chalcogenide films and glasses, this method's mean error, and its root-mean-square error in a change, were: density 3% low and 4% (32 cases, and 1 with no value); Young's modulus 14% low and 20% (32 cases); index 7% high and 11% (18 cases); dielectric constant κ 4% high and 24% (8 cases, and 2 with no value); Tauc gap 22% low and 29% (27 cases). Over amorphous materials of all sorts, they were 1% high and 2% for 50 bond lengths, and 1% high and 13% for 53 coordination numbers. Between like materials the Tauc gap did no better than predicting no change. There were too few cases to judge dielectric constant κ. No formation energy or thermal conductivity was compared.", "properties": {"density": {"bar": "met", "least_change_taken_as_resolved": "10%"}, "Young's modulus": {"bar": "missed, with an error in a change of 20%, against a bar of 13% and 44% for predicting no change", "least_change_taken_as_resolved": "22%"}, "refractive index": {"bar": "missed, with an error in a change of 11%, against a bar of 3.5% and 22% for predicting no change", "least_change_taken_as_resolved": "13%"}, "mean bond length": {"bar": "missed, with an error in a change of 2.7% among films, against a bar of 2% and 22% for predicting no change", "least_change_taken_as_resolved": "4%"}, "mean coordination number": {"bar": "missed, with an error in a change of 13% (15% among films), against a bar of 10% and 69% for predicting no change", "least_change_taken_as_resolved": "17%"}}, "failed": {"Tauc gap, between like materials": "an error in a change of 29%, against a bar of 9% and 24% for predicting no change"}}, "atoms_in_the_cell": {"Ge": 22, "Se": 52, "Si": 14, "Te": 12}, "density_g_per_cm3": 4.127, "youngs_modulus_gpa": 20.007, "mean_coordination": 2.7, "mean_bond_length_angstrom": 2.406, "formation_energy_ev_per_atom": -0.232, "bulk_modulus_gpa": 13.554, "shear_modulus_gpa": 7.977, "failures": [], "structure_from_the_learned_potential": {"cubic_cell_side_angstrom": 14.432, "positions_angstrom": {"Ge": [[0.416, 8.324, 9.451], [4.844, 11.728, 9.215], [2.242, 10.621, 1.26], [6.99, 9.706, 11.341], [7.836, 2.982, 7.538], [11.915, 0.852, 0.674], [7.432, 14.313, 1.512], [2.848, 0.169, 10.383], [11.737, 5.374, 4.519], [0.383, 2.986, 0.401], [0.194, 5.877, 6.561], [6.061, 4.502, 14.219], [7.54, 13.833, 5.194], [6.823, 2.741, 3.618], [4.507, 12.159, 12.383], [10.868, 10.778, 6.337], [7.25, 6.784, 13.254], [6.695, 5.775, 9.215], [1.416, 4.43, 10.091], [3.331, 6.994, 8.804], [14.132, 10.077, 14.096], [7.198, 10.373, 7.103]], "Se": [[1.016, 7.181, 4.678], [8.614, 1.001, 3.45], [5.847, 12.609, 3.73], [7.199, 2.509, 9.918], [8.474, 10.941, 9.063], [5.454, 8.532, 13.321], [2.566, 3.363, 13.989], [7.948, 4.375, 1.397], [4.743, 5.596, 1.675], [2.001, 8.869, 7.815], [1.948, 10.358, 13.347], [1.205, 3.925, 2.739], [13.828, 13.325, 4.194], [2.571, 12.342, 9.62], [5.532, 4.103, 7.25], [7.991, 7.364, 10.99], [11.672, 0.768, 12.761], [13.349, 4.075, 5.668], [13.075, 12.187, 13.689], [2.598, 0.241, 4.87], [13.807, 1.016, 7.485], [9.027, 5.235, 8.138], [9.77, 4.042, 4.632], [13.488, 4.253, 13.339], [10.962, 13.166, 6.425], [7.448, 9.499, 1.992], [0.758, 1.138, 11.155], [5.002, 9.404, 9.853], [5.806, 1.213, 5.663], [9.423, 7.371, 14.237], [1.868, 10.901, 4.843], [12.643, 9.833, 5.032], [2.129, 4.96, 7.614], [5.712, 12.113, 0.103], [14.287, 0.806, 1.063], [10.786, 7.263, 5.557], [3.776, 1.13, 8.416], [9.875, 4.134, 12.639], [12.187, 3.043, 10.059], [14.211, 11.744, 7.71], [5.334, 11.819, 6.879], [9.354, 11.235, 13.453], [0.099, 9.868, 2.0], [11.036, 2.829, 1.53], [12.497, 6.065, 2.365], [10.807, 13.497, 1.765], [8.134, 1.176, 13.858], [4.013, 9.389, 2.214], [12.136, 13.635, 9.988], [1.31, 6.83, 0.916], [2.429, 12.954, 1.693], [11.077, 9.908, 1.757]], "Si": [[5.647, 9.948, 0.695], [4.717, 0.091, 4.019], [1.619, 12.94, 3.806], [0.283, 6.076, 2.813], [9.209, 2.988, 0.12], [9.199, 9.487, 0.503], [5.102, 2.848, 9.129], [13.406, 1.103, 9.73], [9.06, 5.817, 5.909], [14.172, 11.454, 5.448], [2.672, 4.987, 1.146], [12.734, 13.454, 7.812], [11.812, 2.982, 12.317], [11.147, 11.724, 0.365]], "Te": [[3.928, 0.326, 12.701], [4.038, 4.208, 10.906], [12.782, 8.417, 12.649], [6.934, 6.696, 4.956], [1.847, 6.978, 11.14], [13.02, 6.909, 8.314], [13.594, 10.202, 10.711], [10.491, 9.407, 8.499], [5.06, 1.434, 1.907], [8.689, 10.481, 4.978], [6.032, 7.94, 7.304], [6.522, 13.011, 10.629]]}}, "structure_relaxed_by_dft": {"cubic_cell_side_angstrom": 14.533, "positions_angstrom": {"Ge": [[0.452, 8.409, 9.455], [4.879, 11.824, 9.296], [2.286, 10.715, 1.202], [7.07, 9.809, 11.426], [7.709, 3.145, 7.408], [11.965, 0.82, 0.731], [7.59, 14.323, 1.641], [2.865, 0.179, 10.537], [11.773, 5.454, 4.53], [0.347, 2.948, 0.436], [0.16, 5.94, 6.558], [6.135, 4.423, 14.32], [7.675, 13.841, 5.344], [6.975, 2.628, 3.904], [4.541, 12.236, 12.494], [10.977, 10.925, 6.378], [7.228, 6.806, 13.289], [6.65, 6.0, 9.227], [1.405, 4.4, 10.072], [3.346, 7.006, 8.866], [14.263, 10.133, 14.175], [7.257, 10.535, 7.153]], "Se": [[1.045, 7.203, 4.677], [8.785, 0.909, 3.622], [5.995, 12.628, 3.835], [7.174, 2.463, 9.758], [8.545, 11.108, 9.119], [5.482, 8.622, 13.364], [2.53, 3.32, 14.089], [7.985, 4.419, 1.438], [4.762, 5.627, 1.55], [2.09, 8.956, 7.872], [1.95, 10.537, 13.373], [1.216, 3.94, 2.728], [14.006, 13.446, 4.233], [2.603, 12.448, 9.769], [5.387, 4.163, 7.223], [7.999, 7.418, 10.999], [11.729, 0.707, 12.917], [13.374, 4.15, 5.7], [13.166, 12.238, 13.808], [2.708, 0.145, 4.914], [13.982, 1.037, 7.647], [8.928, 5.376, 8.107], [9.773, 4.151, 4.627], [13.533, 4.195, 13.486], [11.137, 13.321, 6.49], [7.498, 9.525, 1.955], [0.769, 1.103, 11.353], [5.054, 9.501, 9.964], [5.871, 1.129, 5.799], [9.447, 7.471, 14.167], [1.862, 10.927, 4.827], [12.711, 9.982, 5.01], [2.103, 5.008, 7.595], [5.799, 12.19, 0.095], [14.341, 0.784, 1.132], [10.832, 7.361, 5.563], [3.647, 1.203, 8.533], [9.902, 4.068, 12.766], [12.252, 2.981, 10.212], [14.372, 11.826, 7.727], [5.329, 11.957, 6.966], [9.411, 11.347, 13.558], [0.177, 9.935, 1.984], [11.101, 2.812, 1.592], [12.6, 6.132, 2.386], [10.906, 13.525, 1.819], [8.219, 1.142, 14.085], [4.042, 9.453, 2.156], [12.329, 13.673, 10.085], [1.345, 6.863, 0.942], [2.513, 13.034, 1.716], [11.119, 9.926, 1.716]], "Si": [[5.701, 10.02, 0.662], [4.842, 0.013, 4.108], [1.685, 12.993, 3.821], [0.286, 6.106, 2.823], [9.251, 2.992, 0.205], [9.234, 9.542, 0.453], [5.048, 2.926, 9.122], [13.549, 1.084, 9.894], [9.055, 5.956, 5.88], [14.287, 11.544, 5.459], [2.674, 4.983, 1.112], [12.908, 13.553, 7.895], [11.851, 2.921, 12.469], [11.226, 11.774, 0.369]], "Te": [[3.971, 0.312, 12.85], [4.012, 4.272, 10.948], [12.958, 8.461, 12.69], [6.913, 6.862, 4.977], [1.777, 6.965, 11.168], [13.105, 7.1, 8.25], [13.712, 10.258, 10.764], [10.576, 9.572, 8.556], [5.261, 1.404, 2.038], [8.779, 10.645, 5.003], [6.047, 8.117, 7.343], [6.56, 13.107, 10.706]]}}, "run_times": ["melt and quench on a learned NEP in LAMMPS, and an anneal on PET-MAD-S 1.6, 6 runs (100 atoms): 958 to 1,168 s each on 4 vCPUs (AMD EPYC).", "r²SCAN+rVV10 relaxation in VASP, 6 runs (100 atoms): 623 to 1,052 s each on 16 vCPUs (AMD EPYC, Intel Xeon).", "r²SCAN response to a field in VASP, 4 runs (100 atoms): 1,238 to 2,096 s each on 16 vCPUs (AMD EPYC, Intel Xeon).", "r²SCAN+rVV10 force constants in VASP, 4 runs (100 atoms): 446 to 753 s each on 16 vCPUs (AMD EPYC, Intel Xeon).", "r²SCAN+rVV10 elastic constants in VASP, 6 runs (100 atoms): 613 to 1,453 s each on 16 vCPUs (AMD EPYC, Intel Xeon).", "HSE06 levels in VASP, 4 runs (100 atoms): 160 to 297 s each on 16 vCPUs (AMD EPYC, Intel Xeon).", "r²SCAN optical spectrum in VASP, 4 runs (100 atoms): 328 to 536 s each on 16 vCPUs (Intel Xeon)."]}